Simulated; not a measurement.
{"material": "Ni₃Sb on AlSb(001)", "family": "metallic compounds on III–V and II–VI semiconductors", "design": {"semiconductor": "AlSb", "face": "(001)", "contact": "Ni3Sb"}, "name": "Ni₃Sb on AlSb(001)", "semiconductor": "AlSb", "semiconductor_face": "(001)", "contact": "Ni3Sb", "contact_structure": "relaxed from COD 1537947", "contact_space_group": "Pmmn", "spin": "none, so any magnetic order is left out", "terminating_element": null, "segregated_element": null, "method": "Periodic cells of alternating semiconductor and contact, each with two interfaces and its own orientation of the contact, which takes the strain. The learned potential PET-MAD chose each cell's endings and arrangement. Our DFT code then relaxed all but the semiconductor's middle in r²SCAN (PAW, 480 eV). A barrier joins r²SCAN's Fermi level to the bulk's HSE06 band edges through the electrostatic potential in that middle, with spin–orbit coupling in the valence edge. It and the interface energy are means of the cell's two interfaces. The interface energy is against the bulk semiconductor and the strained contact, whose strain energy is the learned potential's, at the chemical potentials given, which are in the middle of any range that is left free, and against the pure element for any added atoms. That with no reservoir has each cell at the potentials that favour it least, of those that the two crystals allow. A relaxation has settled once its forces are under 0.12 eV/Å and the next step promises under 0.03 eV, or once they are under 0.35 eV/Å and two steps have gained under 0.03 eV.", "check_against_measurements": {"summary": "This method failed its comparison with measurements on such contacts. Against 47 published barriers of cleanly laid contacts on III–V crystals, nearly all pure metals and two on an antimony-covered face, it was 0.30 eV off (root mean square), and 0.19 eV too low on average. The difference between two contacts on one crystal was 0.22 eV off, which is worse than the 0.17 eV of predicting none, though the difference between two semiconductors under one metal did beat that. These compounds, the ordered alloys and interface energies are unchecked. So these values are this method's, and aren't known to be a real contact's.", "properties": {}}, "notes": ["every interface is clean and at 0 K; the search lets the outer 3 to 4 Å of each crystal mix, which for a reactive metal can take up most or all of the contact, as that may be only 11 Å thick", "the search is short and can miss the lowest arrangement, and the barriers have no image lowering or band bending", "the k-mesh is shifted to leave out the zone's centre, so states at a band's very edge aren't sampled; a negative barrier means that the Fermi level lies in the band, and its size is rough", "VASP supplied the band edges' small steps from the k-mesh to the true extrema, and the spin–orbit shift"], "electron_barrier_eV": 0.92, "hole_barrier_eV": 0.65, "hse06_band_gap_eV": 1.57, "interface_energy_J_per_m2": 0.47, "interface_energy_with_no_reservoir_J_per_m2": 0.6, "values_are": "means over the cells", "cells_without_a_result": 0, "barrier_standard_error_eV": 0.11, "barrier_standard_error_is": "from the difference between a cell's two interfaces", "chemical_potentials_against_the_elements_eV": {"Al": -0.34, "Sb": -0.2, "Ni": -0.07}, "cells": [{"contact_face": "(010)", "contact_strains_percent": [2.9, -2.5], "area_angstrom2": 38.2, "formula": "Al16Ni41Sb27", "electron_barrier_eV": 0.91, "hole_barrier_eV": 0.66, "interface_energy_J_per_m2": 0.36, "rough_electron_barriers_at_the_semiconductors_upper_and_lower_faces_from_the_field_in_its_middle_eV": [0.79, 1.02], "k_mesh": [4, 4, 1], "largest_force_eV_per_angstrom": 0.029, "relaxation_settled": true, "thickest_mixed_layer_angstrom": 0.1, "contact_atoms": 53, "contact_atoms_over_3.6_angstrom_from_the_semiconductors": 38, "structure_from_the_learned_potential": {"lattice_angstrom": [[4.37, 4.37, 0.0], [-4.37, 4.37, 0.0], [-2.176, -1.815, 39.866]], "species": ["Ni", "Ni", "Ni", "Ni", "Ni", "Ni", "Sb", "Sb", "Ni", "Ni", "Ni", "Ni", "Sb", "Sb", "Al", "Al", "Sb", "Sb", "Al", "Al", "Sb", "Sb", "Al", "Al", "Sb", "Sb", "Al", "Al", "Sb", "Sb", "Al", "Al", "Sb", "Sb", "Al", "Al", "Sb", "Sb", "Al", "Al", "Sb", "Ni", "Al", "Al", "Ni", "Ni", "Ni", "Ni", "Sb", "Ni", "Ni", "Sb", "Ni", "Ni", "Ni", "Ni", "Sb", "Sb", "Ni", "Ni", "Ni", "Ni", "Ni", "Ni", "Sb", "Sb", "Ni", "Ni", "Ni", "Ni", "Ni", "Ni", "Sb", "Sb", "Ni", "Ni", "Ni", "Ni", "Ni", "Ni", "Sb", "Sb", "Ni", "Ni"], "cartesian_positions_angstrom": [[-2.192, 6.007, -13.819], [2.179, 6.007, -13.819], [-0.006, 0.096, -13.774], [-0.006, 4.466, -13.773], [2.18, 3.847, -12.483], [-2.192, 3.846, -12.483], [-0.006, 6.626, -12.423], [-0.006, 2.256, -12.423], [-2.191, 5.98, -11.24], [2.179, 5.98, -11.24], [-0.006, 4.503, -11.044], [-0.006, 0.133, -11.043], [2.179, 3.752, -9.904], [-2.19, 3.752, -9.904], [-0.005, 4.486, -8.507], [-0.005, 0.115, -8.507], [0.001, 2.265, -6.953], [0.001, 6.635, -6.953], [-2.185, 2.185, -5.408], [2.185, 2.185, -5.408], [-2.185, 4.37, -3.863], [2.185, 4.37, -3.863], [0.0, 0.0, -2.318], [0.0, 4.37, -2.318], [0.0, 2.185, -0.772], [0.0, 6.555, -0.772], [2.185, 6.555, 0.772], [2.185, 2.185, 0.772], [-2.185, 4.37, 2.318], [2.185, 4.37, 2.318], [0.0, 0.0, 3.863], [0.0, 4.37, 3.863], [0.0, 2.185, 5.408], [0.0, 6.555, 5.408], [-2.223, 2.176, 6.949], [2.221, 2.176, 6.95], [2.09, 4.357, 8.494], [-2.086, 4.356, 8.494], [0.0, 0.667, 9.72], [0.001, 3.669, 10.173], [0.003, 6.694, 11.106], [0.005, 1.883, 11.628], [2.341, 4.848, 11.737], [-2.334, 4.848, 11.738], [0.005, 4.307, 12.494], [2.25, 2.667, 12.786], [-2.246, 2.667, 12.785], [0.003, 8.479, 12.961], [0.003, 2.104, 14.131], [-2.157, 4.805, 14.16], [2.163, 4.804, 14.161], [0.004, 6.353, 14.255], [-2.166, 2.649, 15.499], [2.169, 2.648, 15.5], [0.001, 8.591, 15.527], [0.001, 4.176, 15.543], [-2.186, 4.796, 16.835], [2.19, 4.796, 16.835], [0.002, 2.043, 16.832], [0.002, 6.415, 16.847], [0.001, 4.201, 18.161], [0.001, 8.572, 18.151], [-2.183, 2.64, 18.17], [2.186, 2.64, 18.17], [0.004, 2.045, 19.477], [0.004, 6.418, 19.484], [-2.182, 4.795, 19.48], [2.188, 4.795, 19.48], [-2.182, 2.638, 20.793], [2.186, 2.638, 20.793], [0.001, 4.201, 20.812], [0.001, 8.573, 20.809], [-2.183, 4.793, 22.123], [2.187, 4.793, 22.123], [0.002, 2.046, 22.12], [0.002, 6.416, 22.121], [0.001, 4.199, 23.423], [0.001, 8.57, 23.422], [-2.183, 2.639, 23.456], [2.187, 2.639, 23.456], [0.004, 2.04, 24.758], [0.004, 6.41, 24.758], [-2.182, 4.798, 24.782], [2.188, 4.798, 24.781]]}, "structure_relaxed_in_r2scan": {"lattice_angstrom": [[4.37, 4.37, 0.0], [-4.37, 4.37, 0.0], [-2.179, -1.814, 39.836]], "species": ["Ni", "Ni", "Ni", "Ni", "Ni", "Ni", "Sb", "Sb", "Ni", "Ni", "Ni", "Ni", "Sb", "Sb", "Al", "Al", "Sb", "Sb", "Al", "Al", "Sb", "Sb", "Al", "Al", "Sb", "Sb", "Al", "Al", "Sb", "Sb", "Al", "Al", "Sb", "Sb", "Al", "Al", "Sb", "Sb", "Al", "Al", "Sb", "Ni", "Al", "Al", "Ni", "Ni", "Ni", "Ni", "Sb", "Ni", "Ni", "Sb", "Ni", "Ni", "Ni", "Ni", "Sb", "Sb", "Ni", "Ni", "Ni", "Ni", "Ni", "Ni", "Sb", "Sb", "Ni", "Ni", "Ni", "Ni", "Ni", "Ni", "Sb", "Sb", "Ni", "Ni", "Ni", "Ni", "Ni", "Ni", "Sb", "Sb", "Ni", "Ni"], "cartesian_positions_angstrom": [[-2.189, 6.028, -13.811], [2.182, 6.028, -13.811], [-0.003, 0.079, -13.8], [-0.004, 4.449, -13.8], [2.182, 3.875, -12.478], [-2.188, 3.873, -12.48], [-0.003, 6.621, -12.401], [-0.003, 2.251, -12.401], [-2.188, 5.994, -11.267], [2.182, 5.995, -11.266], [-0.004, 4.486, -11.03], [-0.002, 0.116, -11.03], [2.182, 3.761, -9.895], [-2.188, 3.76, -9.894], [-0.003, 4.492, -8.5], [-0.003, 0.122, -8.5], [-0.001, 2.279, -6.945], [-0.001, 6.649, -6.945], [-2.185, 2.185, -5.408], [2.185, 2.185, -5.408], [-2.185, 4.37, -3.863], [2.185, 4.37, -3.863], [0.0, 0.0, -2.318], [0.0, 4.37, -2.318], [0.0, 2.185, -0.772], [0.0, 6.555, -0.772], [2.185, 6.555, 0.772], [2.185, 2.185, 0.772], [-2.185, 4.37, 2.318], [2.185, 4.37, 2.318], [0.0, 0.0, 3.863], [0.0, 4.37, 3.863], [0.0, 2.185, 5.408], [0.0, 6.555, 5.408], [-2.219, 2.182, 6.954], [2.219, 2.182, 6.954], [2.095, 4.364, 8.498], [-2.093, 4.364, 8.498], [0.001, 0.687, 9.731], [0.001, 3.667, 10.159], [0.003, 6.706, 11.108], [0.002, 1.905, 11.631], [2.338, 4.846, 11.754], [-2.333, 4.846, 11.754], [0.002, 4.318, 12.478], [2.261, 2.655, 12.823], [-2.256, 2.655, 12.822], [0.002, 8.509, 12.971], [0.002, 2.115, 14.11], [-2.14, 4.791, 14.17], [2.144, 4.791, 14.17], [0.002, 6.359, 14.242], [-2.156, 2.633, 15.477], [2.16, 2.633, 15.478], [0.002, 8.599, 15.537], [0.002, 4.188, 15.565], [-2.189, 4.793, 16.82], [2.192, 4.793, 16.82], [0.002, 2.068, 16.824], [0.002, 6.434, 16.846], [0.002, 4.214, 18.142], [0.002, 8.581, 18.132], [-2.179, 2.624, 18.168], [2.184, 2.624, 18.168], [0.002, 2.048, 19.468], [0.002, 6.416, 19.474], [-2.187, 4.765, 19.464], [2.191, 4.765, 19.464], [-2.182, 2.624, 20.764], [2.187, 2.624, 20.764], [0.002, 4.215, 20.806], [0.002, 8.586, 20.801], [-2.183, 4.793, 22.101], [2.187, 4.793, 22.1], [0.002, 2.071, 22.105], [0.002, 6.44, 22.107], [0.002, 4.215, 23.385], [0.002, 8.584, 23.38], [-2.18, 2.628, 23.444], [2.186, 2.628, 23.444], [0.003, 2.049, 24.743], [0.003, 6.421, 24.743], [-2.184, 4.769, 24.752], [2.189, 4.769, 24.752]]}}, {"contact_face": "(111)", "contact_strains_percent": [2.1, -0.8], "area_angstrom2": 76.4, "formula": "Al34Ni59Sb47", "electron_barrier_eV": 0.94, "hole_barrier_eV": 0.64, "interface_energy_J_per_m2": 0.59, "rough_electron_barriers_at_the_semiconductors_upper_and_lower_faces_from_the_field_in_its_middle_eV": [1.12, 0.75], "k_mesh": [4, 2, 1], "largest_force_eV_per_angstrom": 0.051, "relaxation_settled": true, "thickest_mixed_layer_angstrom": 1.5, "contact_atoms": 78, "contact_atoms_over_3.6_angstrom_from_the_semiconductors": 43, "structure_from_the_learned_potential": {"lattice_angstrom": [[4.37, 4.37, 0.0], [-8.74, 8.74, 0.0], [-6.066, 2.113, 35.806]], "species": ["Ni", "Ni", "Ni", "Ni", "Sb", "Sb", "Ni", "Ni", "Ni", "Ni", "Sb", "Sb", "Ni", "Ni", "Ni", "Ni", "Ni", "Ni", "Ni", "Al", "Sb", "Al", "Al", "Al", "Ni", "Ni", "Sb", "Sb", "Sb", "Sb", "Al", "Al", "Al", "Al", "Sb", "Sb", "Sb", "Sb", "Al", "Al", "Al", "Al", "Sb", "Sb", "Sb", "Sb", "Al", "Al", "Al", "Al", "Sb", "Sb", "Sb", "Sb", "Al", "Al", "Al", "Al", "Sb", "Sb", "Sb", "Sb", "Al", "Al", "Al", "Al", "Sb", "Sb", "Sb", "Sb", "Al", "Al", "Al", "Al", "Sb", "Sb", "Sb", "Sb", "Al", "Al", "Al", "Al", "Al", "Ni", "Ni", "Al", "Ni", "Sb", "Sb", "Ni", "Ni", "Ni", "Ni", "Ni", "Ni", "Ni", "Sb", "Sb", "Ni", "Ni", "Ni", "Ni", "Sb", "Sb", "Ni", "Ni", "Ni", "Ni", "Ni", "Ni", "Ni", "Ni", "Sb", "Sb", "Ni", "Ni", "Ni", "Ni", "Sb", "Sb", "Ni", "Ni", "Ni", "Ni", "Ni", "Ni", "Ni", "Ni", "Sb", "Sb", "Ni", "Ni", "Ni", "Ni", "Sb", "Sb", "Ni", "Ni", "Ni", "Ni"], "cartesian_positions_angstrom": [[-8.011, 8.406, -15.189], [-1.473, 6.206, -15.154], [-5.421, 8.565, -14.903], [1.222, 6.368, -14.889], [-3.404, 10.299, -14.518], [-1.203, 3.749, -14.502], [1.44, 3.935, -14.346], [-5.183, 6.124, -14.271], [-3.147, 7.727, -13.805], [-0.822, 1.264, -13.691], [-7.045, 10.243, -13.63], [-0.542, 8.03, -13.6], [-5.096, 11.913, -13.228], [-0.206, 5.528, -13.021], [-2.857, 5.303, -12.987], [-6.944, 7.795, -12.875], [-2.685, 2.752, -12.556], [-4.923, 9.261, -12.548], [-2.247, 9.6, -12.311], [1.954, 4.759, -12.197], [-4.644, 6.834, -11.889], [-0.492, 2.392, -11.54], [-1.558, 6.512, -11.358], [-3.897, 10.925, -11.301], [4.287, 4.431, -11.05], [0.016, 4.561, -10.759], [-2.5, 4.116, -10.448], [-6.378, 9.295, -10.366], [-2.195, 8.695, -9.951], [2.127, 3.516, -9.8], [-8.706, 8.796, -8.639], [-4.43, 8.752, -8.476], [-0.01, 8.771, -8.489], [-0.177, 4.387, -8.456], [-0.031, 2.171, -6.973], [-0.005, 6.582, -6.951], [-4.364, 6.568, -6.952], [-4.333, 10.989, -6.987], [-2.185, 10.925, -5.408], [2.185, 2.185, -5.408], [-2.185, 2.185, -5.408], [-2.185, 6.555, -5.408], [-6.555, 8.74, -3.863], [2.185, 4.37, -3.863], [-2.185, 4.37, -3.863], [-2.185, 8.74, -3.863], [0.0, 8.74, -2.318], [-4.37, 8.74, -2.318], [0.0, 0.0, -2.318], [0.0, 4.37, -2.318], [-4.37, 6.555, -0.772], [-4.37, 10.925, -0.772], [0.0, 2.185, -0.772], [0.0, 6.555, -0.772], [-2.185, 2.185, 0.772], [-2.185, 6.555, 0.772], [-2.185, 10.925, 0.772], [2.185, 2.185, 0.772], [-2.185, 4.37, 2.318], [-2.185, 8.74, 2.318], [-6.555, 8.74, 2.318], [2.185, 4.37, 2.318], [0.0, 0.0, 3.863], [0.0, 4.37, 3.863], [-4.37, 4.37, 3.863], [-4.37, 8.74, 3.863], [0.0, 2.185, 5.408], [0.0, 6.555, 5.408], [-4.37, 6.555, 5.408], [-4.37, 10.925, 5.408], [-2.202, 10.956, 7.003], [2.21, 2.181, 6.95], [-2.215, 2.134, 6.951], [-2.18, 6.564, 6.937], [-2.043, 4.339, 8.388], [-2.333, 8.726, 8.506], [-6.376, 8.805, 8.535], [2.061, 4.325, 8.62], [0.012, 0.891, 9.612], [-4.284, 4.432, 9.817], [-0.252, 3.484, 10.373], [-4.455, 8.168, 10.586], [1.803, 6.292, 11.001], [-2.087, 8.641, 11.021], [1.974, 3.818, 11.234], [-6.279, 10.122, 11.454], [-4.474, 5.968, 11.559], [-1.924, 6.102, 11.607], [-4.042, 12.371, 11.735], [0.14, 7.767, 11.969], [-4.059, 9.926, 12.249], [-1.704, 3.669, 12.349], [-5.997, 7.801, 12.539], [0.293, 5.25, 12.565], [2.93, 5.442, 12.976], [-3.518, 7.664, 13.003], [0.538, 2.836, 13.289], [-1.61, 9.464, 13.346], [-5.66, 11.713, 13.512], [-3.316, 5.2, 13.662], [-7.856, 9.139, 13.944], [-1.311, 6.903, 14.014], [1.255, 7.027, 14.285], [-5.269, 9.3, 14.414], [-3.26, 11.067, 14.526], [-1.069, 4.46, 14.68], [1.501, 4.588, 14.94], [-5.003, 6.836, 14.909], [-0.859, 1.933, 15.338], [-2.999, 8.543, 15.35], [1.77, 2.134, 15.62], [-0.402, 8.69, 15.614], [3.799, 3.856, 15.924], [-2.745, 6.069, 15.984], [-0.141, 6.237, 16.264], [-6.741, 8.414, 16.272], [-2.509, 3.543, 16.651], [-4.659, 10.141, 16.711], [0.097, 3.712, 16.943], [-2.066, 10.31, 16.936], [2.124, 5.451, 17.296], [-4.421, 7.67, 17.286], [0.358, 1.26, 17.569], [-1.799, 7.848, 17.571], [2.375, 2.958, 17.98], [-4.177, 5.157, 17.974], [-3.756, 11.896, 18.292], [-1.555, 5.325, 18.243], [-6.098, 9.244, 18.64], [0.461, 7.056, 18.62], [-1.31, 2.855, 18.899], [-3.484, 9.447, 18.904], [0.694, 4.535, 19.302], [-5.842, 6.75, 19.307], [3.305, 4.724, 19.596], [-3.202, 6.939, 19.574], [0.949, 2.08, 19.925], [-1.232, 8.653, 19.926], [-5.144, 11.005, 20.251], [-2.942, 4.466, 20.183]]}, "structure_relaxed_in_r2scan": {"lattice_angstrom": [[4.37, 4.37, 0.0], [-8.74, 8.74, 0.0], [-6.049, 2.119, 35.782]], "species": ["Ni", "Ni", "Ni", "Ni", "Sb", "Sb", "Ni", "Ni", "Ni", "Ni", "Sb", "Sb", "Ni", "Ni", "Ni", "Ni", "Ni", "Ni", "Ni", "Al", "Sb", "Al", "Al", "Al", "Ni", "Ni", "Sb", "Sb", "Sb", "Sb", "Al", "Al", "Al", "Al", "Sb", "Sb", "Sb", "Sb", "Al", "Al", "Al", "Al", "Sb", "Sb", "Sb", "Sb", "Al", "Al", "Al", "Al", "Sb", "Sb", "Sb", "Sb", "Al", "Al", "Al", "Al", "Sb", "Sb", "Sb", "Sb", "Al", "Al", "Al", "Al", "Sb", "Sb", "Sb", "Sb", "Al", "Al", "Al", "Al", "Sb", "Sb", "Sb", "Sb", "Al", "Al", "Al", "Al", "Al", "Ni", "Ni", "Al", "Ni", "Sb", "Sb", "Ni", "Ni", "Ni", "Ni", "Ni", "Ni", "Ni", "Sb", "Sb", "Ni", "Ni", "Ni", "Ni", "Sb", "Sb", "Ni", "Ni", "Ni", "Ni", "Ni", "Ni", "Ni", "Ni", "Sb", "Sb", "Ni", "Ni", "Ni", "Ni", "Sb", "Sb", "Ni", "Ni", "Ni", "Ni", "Ni", "Ni", "Ni", "Ni", "Sb", "Sb", "Ni", "Ni", "Ni", "Ni", "Sb", "Sb", "Ni", "Ni", "Ni", "Ni"], "cartesian_positions_angstrom": [[-8.03, 8.399, -15.185], [-1.472, 6.19, -15.132], [-5.419, 8.544, -14.897], [1.21, 6.329, -14.857], [-3.419, 10.273, -14.488], [-1.233, 3.726, -14.493], [1.395, 3.899, -14.331], [-5.21, 6.128, -14.235], [-3.127, 7.67, -13.742], [-0.812, 1.252, -13.714], [-7.042, 10.227, -13.659], [-0.549, 8.03, -13.617], [-5.115, 11.917, -13.249], [-0.227, 5.486, -13.011], [-2.892, 5.256, -12.96], [-6.939, 7.775, -12.903], [-2.731, 2.738, -12.531], [-4.938, 9.278, -12.561], [-2.257, 9.571, -12.293], [1.958, 4.754, -12.21], [-4.7, 6.849, -11.833], [-0.503, 2.407, -11.567], [-1.611, 6.576, -11.429], [-3.9, 10.949, -11.321], [4.298, 4.464, -11.042], [0.009, 4.593, -10.759], [-2.493, 4.155, -10.485], [-6.391, 9.345, -10.397], [-2.19, 8.693, -9.931], [2.158, 3.587, -9.789], [-8.686, 8.785, -8.631], [-4.45, 8.738, -8.494], [0.009, 8.782, -8.488], [-0.128, 4.383, -8.454], [-0.023, 2.167, -6.97], [-0.003, 6.585, -6.953], [-4.364, 6.576, -6.942], [-4.337, 10.973, -6.984], [-2.185, 10.925, -5.408], [2.185, 2.185, -5.408], [-2.185, 2.185, -5.408], [-2.185, 6.555, -5.408], [-6.555, 8.74, -3.863], [2.185, 4.37, -3.863], [-2.185, 4.37, -3.863], [-2.185, 8.74, -3.863], [0.0, 8.74, -2.318], [-4.37, 8.74, -2.318], [0.0, 0.0, -2.318], [0.0, 4.37, -2.318], [-4.37, 6.555, -0.772], [-4.37, 10.925, -0.772], [0.0, 2.185, -0.772], [0.0, 6.555, -0.772], [-2.185, 2.185, 0.772], [-2.185, 6.555, 0.772], [-2.185, 10.925, 0.772], [2.185, 2.185, 0.772], [-2.185, 4.37, 2.318], [-2.185, 8.74, 2.318], [-6.555, 8.74, 2.318], [2.185, 4.37, 2.318], [0.0, 0.0, 3.863], [0.0, 4.37, 3.863], [-4.37, 4.37, 3.863], [-4.37, 8.74, 3.863], [0.0, 2.185, 5.408], [0.0, 6.555, 5.408], [-4.37, 6.555, 5.408], [-4.37, 10.925, 5.408], [-2.201, 10.937, 6.991], [2.216, 2.142, 6.954], [-2.214, 2.134, 6.967], [-2.178, 6.566, 6.935], [-2.053, 4.349, 8.409], [-2.351, 8.72, 8.492], [-6.402, 8.761, 8.538], [2.081, 4.298, 8.6], [-0.001, 0.901, 9.661], [-4.317, 4.446, 9.831], [-0.257, 3.493, 10.377], [-4.488, 8.189, 10.585], [1.824, 6.296, 11.046], [-2.123, 8.673, 11.013], [1.987, 3.85, 11.193], [-6.35, 10.132, 11.554], [-4.439, 5.993, 11.571], [-1.909, 6.142, 11.623], [-4.029, 12.355, 11.763], [0.14, 7.774, 11.988], [-4.087, 9.935, 12.253], [-1.71, 3.704, 12.346], [-5.99, 7.791, 12.555], [0.294, 5.264, 12.587], [2.942, 5.428, 13.01], [-3.51, 7.681, 13.029], [0.512, 2.857, 13.311], [-1.598, 9.46, 13.334], [-5.703, 11.719, 13.513], [-3.318, 5.207, 13.663], [-7.8, 9.176, 13.93], [-1.305, 6.907, 14.023], [1.265, 7.043, 14.284], [-5.249, 9.3, 14.424], [-3.265, 11.09, 14.474], [-1.067, 4.475, 14.698], [1.505, 4.593, 14.937], [-5.011, 6.833, 14.89], [-0.842, 1.947, 15.345], [-2.984, 8.575, 15.36], [1.782, 2.129, 15.645], [-0.411, 8.673, 15.619], [3.807, 3.862, 15.904], [-2.752, 6.073, 15.976], [-0.133, 6.231, 16.269], [-6.749, 8.394, 16.259], [-2.502, 3.539, 16.655], [-4.644, 10.157, 16.705], [0.11, 3.71, 16.944], [-2.048, 10.313, 16.941], [2.142, 5.457, 17.284], [-4.41, 7.684, 17.265], [0.368, 1.241, 17.566], [-1.794, 7.826, 17.562], [2.4, 2.968, 17.989], [-4.168, 5.16, 17.965], [-3.756, 11.879, 18.296], [-1.561, 5.307, 18.238], [-6.096, 9.239, 18.633], [0.461, 7.048, 18.618], [-1.305, 2.854, 18.89], [-3.493, 9.438, 18.89], [0.706, 4.534, 19.295], [-5.836, 6.755, 19.305], [3.32, 4.728, 19.609], [-3.211, 6.939, 19.566], [0.956, 2.096, 19.913], [-1.229, 8.656, 19.892], [-5.14, 11.004, 20.249], [-2.934, 4.462, 20.152]]}}], "notes_on_the_results": {"notes": ["the search could add or remove atoms at the chemical potentials given, as if from a reservoir, and the interface energy includes what that gained; had the two crystals been their only source, with pure elements left over, the same cells would give 0.60 J/m², or less if those elements reacted in turn"]}, "run_times": ["structure search with the learned potential PET-MAD, 2 runs (84 to 140 atoms): 579 to 999 s each on 16 vCPUs (AMD EPYC).", "r²SCAN relaxation in our DFT code, 2 runs (84 to 140 atoms): 59 to 188 s each on 16 vCPUs (AMD EPYC).", "r²SCAN single point in our DFT code (84 atoms): 310 s on 16 vCPUs (AMD EPYC).", "r²SCAN single point in our DFT code (140 atoms): 124 s on 16 vCPUs (AMD EPYC)."]}